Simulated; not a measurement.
{"formula": "Ca2IrC", "space_group": "P4/mmm", "property": "orbital make-up of the electronic states", "method": {"name": "r²SCAN, with Löwdin's projections of the states", "program": "our DFT code", "known_error": "In our tests on 61 crystals, our DFT code and VASP agreed within 0.05 eV on a centre and 1 point on a share nine times in ten, but another choice of orbitals often changes a share by 10 to 60% of itself, and typically moves a centre by 0.1 eV, or by 0.3 for an early metal's d and 0.7 for a metal's p."}, "notes": ["Our DFT code projects the states on free atoms' orbitals, made orthogonal by Löwdin's method, and our own script averages over energy, so counts and shares are approximate.", "A shell's centre is the mean energy of the middle 80% of its filled states, over all its element's atoms, and its marks are the means around their 10% and 90% points. Its count includes its share of the bonds, so a formally empty shell has one too.", "Energies are from the Fermi level, and states are counted down to −12 eV, or −17 for C 2p. A shell may have gaps between its marks, so its centre is a mean and needn't be a level. Weight in a distant band can pull a mark far out, and the centre too.", "Densities of states are of both spins, and are converged to about 5%, except beside narrow peaks and in dips. Those at the Fermi level are averaged over about 0.1 eV, so beside a steep edge they take in its tail.", "The rest of the states lies in shells that aren't named, such as most elements' outer s, or in no orbital, as between the atoms. Most metals' empty p shells aren't projected on, so their neighbours' counts and shares take in part of that weight.", "The empty d shell of Ca is projected on for the shares, and not for the counts.", "The d shell of Ca is wide enough to take in part of the neighbours' states, so its weight at the Fermi level can be too high.", "These states are calculated without spin–orbit coupling, which would split Ir 5d."], "caution": "The crystal's structure or ground state is in some doubt; see the notes after the results.", "values": {"filled_shells": {"Ir 5d": {"electrons_per_atom": 7.9, "centre_eV": -2.72, "lower_mark_eV": -5.2, "upper_mark_eV": -1.6}, "C 2p": {"electrons_per_atom": 3.7, "centre_eV": -3.64, "lower_mark_eV": -6.0, "upper_mark_eV": -1.1}}, "states_at_the_fermi_level_per_eV_per_atom": 0.44, "mean_states_per_eV_per_atom_in_ranges_from_the_fermi_level": {"−1.5 to 0 eV": 0.4, "−0.3 to 0 eV": 0.44, "0 to 0.3 eV": 0.43, "0 to 1.5 eV": 0.48}, "shares_at_the_fermi_level_percent": {"Ca 3d": 42, "Ir 5d": 16, "C 2p": 12, "the rest": 30}, "states_at_the_fermi_level_per_eV_per_atom_of_its_element": {"Ca 3d": 0.38, "Ir 5d": 0.29, "C 2p": 0.21}}, "structure": {"cell": {"a": 5.111, "c": 3.817}, "sites": [["Ca", "2e", 0, 0.5, 0.5], ["Ir", "1a", 0, 0, 0], ["C", "1b", 0, 0, 0.5]], "relaxed_in": "r²SCAN", "starting_structure": "a calculated one from the Alexandria database"}, "ground_state": {"method": "r²SCAN", "program": "our DFT code", "energy_above_hull_meV_per_atom": 49, "magnetic_order": "ferromagnetic", "kind_of_order_is_decided_in_this_method": false}, "notes_on_the_results": {"notes": ["Within 1.5 eV of the Fermi level the density of states, per eV and atom and averaged over about 0.1 eV, is highest (0.55) at −1.30 eV. Within 1.5 eV of the Fermi level it is lowest (0.29) at −0.90 eV.", "The remaining notes are on the crystal's structure and ground state.", "The magnetic order is undecided, since no order with opposed spins was tried. DFT often gives a metal weak moments that the real one lacks, so this one's may not be real."]}, "run_times": {"this_property": ["Our DFT code, r²SCAN single point with density of states, 2 runs (4 atoms, 441 k-points, 2,873-point k-mesh for the density of states, spin-polarised): 61 to 62 s each on 4 vCPUs (Intel Xeon).", "Of these, the runs added for the analysis of the shells (methods run: r²SCAN) used 4.1 vCPU-minutes.", "Of these, the runs added for the analysis of the Fermi level (methods run: r²SCAN) used 4.1 vCPU-minutes.", "A calculation may also rest on runs that weren't added for it."]}}